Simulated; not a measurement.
{"material": "amorphous Al₈₀Mg₁₅Si₅ oxide", "nominal_atomic_percent": {"Al": 32.65, "Mg": 6.12, "O": 59.18, "Si": 2.04}, "how_its_cells_were_made": "The learned potential PET-MAD-S 1.6 cooled 6 melts of about 98 atoms (starting temperature 3100 to 3500 K) at 69 to 77 K/ps, with its pressure corrected to DFT's, to 45% of their starting temperature, and then to 300 K in a few ps. VASP, in r²SCAN+rVV10 without spin, then relaxed each glass's atoms and volume at 0 K. Springs kept the hot anions from pairing. So fast a quench leaves more disorder than a real glass has, and the composition may really crystallise or unmix.", "cells": 6, "density": {"method": "The volume that VASP's r²SCAN+rVV10 gave after the learned potential's quench.", "known_error": "It was 4% from the measured density (root mean square) in 45 oxide glasses and dense films.", "g_per_cm3": 3.07}, "thermal_conductivity": {"method": "Calculated by the harmonic theory of Allen and Feldman, in r²SCAN+rVV10 without spin, by our plane-wave PAW DFT code. That relaxed each cell's atoms again at its volume, to 0.003 eV/Å, and found its force constants by perturbation theory, at 500 eV and Γ. They were interpolated to 4×4×4 wavevectors, with the long-ranged forces of the Born charges. A mode's diffusivity sums its couplings to the others by the heat flux, and we gave that sum's delta function a Gaussian's standard deviation of 1.5 meV, which is four spacings of the lower half of the modes. The modes have Bose–Einstein statistics, and the structure is frozen at every temperature. Anharmonicity, the long free paths of sound waves, any electrons' heat and a film's interfaces are left out.", "known_error": "It usually reads low, and it failed its check on films. For about 55 bulk oxide glasses at room temperature, it gave a median 0.8 of the measured value, and 0.65 to 1.1 for eight in ten. About a quarter of those were measured as diffusivities, which we multiplied by our own heat capacities. For 19 oxide and nitride films the median was 0.8 too, but that range was 0.5 to 1.6, and it predicted the changes between one laboratory's films no better than assuming none. In–Zn and In–Ga–Zn oxides read 0.45 to 0.75, and no oxide of Hf or Zr could be checked. Other temperatures are nearly unchecked, and the cold values can be much lower still, as Si₃N₄'s was at 100 K.", "numerical_tests": "In tests on three to fourteen oxide cells each, other k-points, a higher cutoff or HSE06 moved the value at 300 K by under 2%. Twice the atoms moved Al₂O₃'s by 2%, and SiO₂'s by −1 ± 8%. VASP's force constants, with our own sum, agreed within 3% in two cells.", "cautions": ["Some of these results are doubtful; see the notes after them."], "at_300_k_w_per_m_k": 1.48, "its_standard_error_over_the_cells": 0.04, "by_cell_at_300_k_w_per_m_k": {"1": 1.54, "2": 1.52, "3": 1.39, "4": 1.39, "5": 1.6, "6": 1.44}, "thermal_diffusivity_at_300_k_mm2_per_s": 0.605, "by_temperature_w_per_m_k": {"100 K": 0.572, "150 K": 0.906, "200 K": 1.16, "250 K": 1.35, "300 K": 1.48, "400 K": 1.65, "500 K": 1.75, "600 K": 1.81}, "notes_on_the_results": {"cautions": ["In cell 4, the Bragg reflections are near or over our limit for a glass, so there may be some crystalline order.", "In cells 4, 5 and 6, halving or doubling the Gaussian changes the value at 100 K by 10 to 12%."]}}, "minimum_thermal_conductivity": {"method": "Cahill and Pohl's formula, for comparison, with the speeds of sound from Voigt's averages of VASP's r²SCAN+rVV10 elastic constants. For those a learned potential proposed how the ions follow a strain.", "known_error": "For about 75 oxides and nitrides, the value at 300 K was a median 1.0 times the measured one, and 0.7 to 1.6 for eight in ten. Such cells' Young's moduli average about a fifth under the measured ones, so the speeds are probably a tenth low.", "longitudinal_and_transverse_speeds_km_per_s": [7.68, 4.31], "at_300_k_w_per_m_k": 1.4, "at_high_temperature_w_per_m_k": 1.8}, "thermodynamics": {"method": "Our harmonic sums over the same r²SCAN+rVV10 modes of our DFT code, at constant volume.", "known_error": "They weren't checked against measurements. They leave out anharmonicity, expansion, the glass transition and the configurational entropy.", "heat_capacity_j_per_g_k": {"100 K": 0.233, "150 K": 0.41, "200 K": 0.566, "250 K": 0.695, "300 K": 0.796, "400 K": 0.936, "500 K": 1.02, "600 K": 1.08}, "vibrational_entropy_at_300_k_j_per_k_and_mole_of_atoms": 13.5, "zero_point_energy_mev_per_atom": 90.0}, "vibrations": {"method": "Our sums over the same harmonic r²SCAN+rVV10 modes and Allen–Feldman diffusivities of our DFT code, with the cells pooled. A participation ratio is 1 where all atoms share a mode's energy equally.", "known_error": "They weren't checked against measurements. In four cells of various glasses, VASP's wavenumbers agreed within about 5 cm⁻¹ (root mean square). So small a cell describes the lowest band poorly, and overstates a localised mode's participation ratio.", "columns": ["per cent of the modes", "their mean diffusivity in mm²/s", "per cent of the conductivity at 300 K", "their mean participation ratio at Γ", "per cent of the infrared intensity at Γ, by the Born charges of every cell"], "by_wavenumber_per_cm": {"0 to 100": [2.5, 1.37, 8.6, 0.33, 0.7], "100 to 200": [10.9, 0.785, 20.8, 0.49, 2.2], "200 to 300": [14.7, 0.708, 23.5, 0.49, 4.6], "300 to 400": [14.9, 0.647, 19.5, 0.5, 8.9], "400 to 500": [12.7, 0.535, 12.0, 0.48, 12.0], "500 to 600": [11.6, 0.426, 7.3, 0.43, 16.3], "600 to 700": [10.2, 0.326, 4.0, 0.37, 16.8], "700 to 800": [8.9, 0.259, 2.2, 0.27, 16.9], "800 to 900": [7.4, 0.253, 1.4, 0.22, 13.0], "900 to 1000": [4.6, 0.207, 0.6, 0.12, 5.3], "1000 to 1100": [1.5, 0.117, 0.1, 0.04, 3.2], "1100 to 1200": [0.1, 0.085, 0.0, 0.02, 0.2]}}, "dielectric_response": {"method": "Perturbation theory in r²SCAN+rVV10 by our DFT code, on a shifted 2×2×2 mesh, with the ions' part from the harmonic modes at Γ. One soft mode can dominate that part in a cell, so these are medians over every cell.", "known_error": "These weren't themselves checked against measurements. In 356 oxide cells both constants were a median 2% above those of a method in VASP, whose static constant erred by about 25% against measured oxides. That one was 1.6 to 1.8 times too high for five of nine films with much La or Zr, and only 0.4 to 0.6 of the four highest measured constants, those of Nb₂O₅, SrTa₂O₆, LaLuO₃ and a bismuth borate.", "electronic_dielectric_constant": 2.76, "static_dielectric_constant": 9.07, "mean_born_charges_e": {"Al": 2.71, "Mg": 2.03, "O": -1.81, "Si": 3.11}}, "run_times": ["r²SCAN+rVV10 relaxation, perturbation theory with a field and Allen–Feldman sums in our DFT code, 6 runs (98 atoms): 302 to 364 s each on 16 vCPUs (AMD EPYC)."]}